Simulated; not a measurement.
{"formula": "La2ZrAg", "space_group": "P4/mmm", "property": "electric field gradients and quadrupole couplings", "method": {"name": "r²SCAN", "program": "dft", "known_error": "In our tests on 74 crystals, none a known magnet or with a U, 83 quadrupole couplings lay typically 10% from the measured ones, but small ones can be far off, and in four salts with nearly degenerate d orbitals Fe's Mössbauer splittings were mostly 1.6 to 3 times too large."}, "notes": ["The gradients are for atoms at rest. Vzz is the tensor's principal value of largest size. A coupling is the size of eQVzz/h, for the isotope's tabulated quadrupole moment Q (Stone, IAEA, INDC(NDS)-0833, 2021).", "The gradients are those of the magnetic state, whose order, uneven filling of the orbitals or slight distortion can give a site a gradient or an asymmetry that the structure's symmetry forbids. Where it makes a site's atoms differ, the largest is given. An NQR line leaves out the hyperfine field of that order, which would split it."], "caution": "Some of these results are doubtful; see the notes after them.", "structure": {"cell": {"a": 3.57, "c": 9.004}, "sites": [["La", "2g", 0, 0, 0.2634], ["Zr", "1c", 0.5, 0.5, 0], ["Ag", "1d", 0.5, 0.5, 0.5]], "relaxed_in": "r²SCAN", "starting_structure": "a calculated one from the Alexandria database"}, "values": {"sites": {"La": {"Vzz_1e21_V_per_m2": -9.77, "asymmetry": 0.0, "Vzz_axis": "along c", "isotope": "139La", "quadrupole_coupling_size_MHz": 48.7, "highest_NQR_line_MHz": 10.4}, "Zr": {"Vzz_1e21_V_per_m2": 6.76, "asymmetry": 0.0, "isotope": "91Zr", "quadrupole_coupling_size_MHz": 28.8, "highest_NQR_line_MHz": 8.64}, "Ag": {"Vzz_1e21_V_per_m2": -1.91, "asymmetry": 0.0}}}, "ground_state": {"method": "r²SCAN", "program": "dft", "energy_above_hull_meV_per_atom": 133, "magnetic_order": "antiferromagnetic"}, "notes_on_the_results": {"notes": ["At Zr and Ag, a coarser mesh of k-points may change the gradient by up to a quarter, or by 0.04 × 10²¹ V/m² where it is small.", "The remaining notes are on the crystal's structure and ground state.", "DFT often gives a metal weak moments that the real one lacks, so this one's may not be real."]}, "run_times": {"this_property": ["r²SCAN single point with electric field gradients, 2 runs (8 atoms, spin-polarised): 45 s (800 k-points) and 78 s (1,728 k-points) on 16 vCPUs (Intel Xeon)."]}}